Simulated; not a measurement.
{"formula": "Y4Mo2Al3C3", "space_group": "C2/c", "property": "plasma frequency and Fermi velocity", "method": {"name": "r²SCAN", "program": "The DFT code and BoltzTraP2 26.3.1", "known_error": "In our tests on 28 metals, its plasma frequencies missed the measured ones by 13% in the median and were mostly too high, most of all in the magnets Fe and FeSn, at 1.7 and 2.6 times the measured."}, "notes": ["BoltzTraP2 interpolated the bands from 985 irreducible k-points. The sums over the Fermi surface are at 300 K, without spin–orbit coupling. The plasma frequency is Drude's, unscreened. All electrons are taken to have one mean free path λ, which isn't calculated. Correlations that make electrons heavier are left out."], "values": {"plasma_frequency_eV": 2.71, "rms_fermi_velocity_1e5_m_per_s": 3.33, "resistivity_times_mean_free_path_1e-16_ohm_m2": 23.7, "lowest_plasma_frequency_eV": 1.61, "highest_plasma_frequency_eV": 3.24, "resistivity_times_mean_free_path_along_best_axis_1e-16_ohm_m2": 17.3, "resistivity_times_mean_free_path_along_worst_axis_1e-16_ohm_m2": 54.2}, "structure": {"cell": {"a": 10.215, "b": 5.987, "c": 14.397, "beta": 104.58}, "sites": [["Y", "8f", 0.1184, 0.0716, 0.101], ["Y", "8f", 0.2087, 0.0907, 0.3988], ["Mo", "8f", 0.063, 0.4123, 0.929], ["Al", "4e", 0, 0.8289, 0.25], ["Al", "8f", 0.1244, 0.4577, 0.2462], ["C", "4c", 0.25, 0.25, 0], ["C", "8f", 0.0741, 0.2769, 0.4999]], "relaxed_in": "r²SCAN", "starting_structure": "a calculated one from the Open Quantum Materials Database"}, "ground_state": {"method": "r²SCAN", "program": "dft", "energy_above_hull_meV_per_atom": 76, "magnetic_order": "none"}, "notes_on_the_results": {"notes": ["The plasma frequency is 3.24 eV at 7° from a, 2.99 along b and 1.61 at 7° from the normal to the ab plane, with a root mean square of 2.71. On their own k-mesh, these sums have 0.45 states per eV and atom at the Fermi level.", "The resistivity times λ is 17.3 × 10⁻¹⁶ Ω m² at 7° from a, 20.0 along b and 54.2 at 7° from the normal to the ab plane, with a harmonic mean of 23.7."]}, "run_times": {"this_property": ["r²SCAN single point with band energies, 7 runs (24 atoms, 120 k-points): from 29 s (bands at 57 k-points) to 4.5 min (bands at 985 k-points) on 16 vCPUs, summing to 11 min.", "BoltzTraP2, band interpolation and Boltzmann transport, 4 runs (24 atoms, 7 bands): from 2 s (138 irreducible k-points) to 4 s (985 irreducible k-points) on 4 vCPUs (AMD EPYC), summing to 12 s.", "Together these used 3.0 vCPU-hours."]}}